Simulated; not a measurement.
{"formula": "CuInSeS", "space_group": "Cc", "property": "Seebeck coefficient against doping and temperature", "of": {"carriers": "holes"}, "method": {"name": "Boltzmann equation at a constant relaxation time, on HSE06's bands with spin–orbit coupling, as our own script fitted them to its levels and r²SCAN's", "program": "The DFT code and BoltzTraP2 26.3.1", "known_error": "In our tests on 16 doped crystals with gaps under 1 eV in r²SCAN, it missed 66 measured coefficients by 20 μV/K in the median, and nine in ten by under 70."}, "notes": ["BoltzTraP2 interpolated the bands from 508 k-points that symmetry leaves distinct, and misses further points near the edges by about 2 meV.", "Each mass is that of one parabolic band with as many holes and the same conductivity or Seebeck coefficient.", "The values without an axis are for grains of all orientations side by side. In so low a symmetry the axes are the conductivity's principal ones, which are found anew at each doping and temperature.", "While one sign of carrier conducts, the coefficient depends on how the relaxation time changes with energy, and not on its length. The second set of values has scattering in proportion to the density of states, which in doped crystals missed measurements by more, nearly always falling short, and sometimes had the wrong sign.", "Doping only moves the Fermi level in the static crystal's bands, which is crude at 10²¹ per cm³. Phonon drag and polarons are left out, and whether the crystal can be so doped or so heated isn't calculated.", "The remaining notes are on the crystal's structure and ground state.", "r²SCAN puts Cu's and Ag's filled d levels too high, so such a compound's gap is typically 0.6 to 1.1 eV too narrow, and can close."], "caution": "Some of these results are doubtful; see the notes after them.", "values": {"net_doping_per_cm3": [1e+18, 1e+19, 1e+20, 1e+21], "seebeck_coefficient_microvolt_per_K": {"300 K": [553, 356, 174, 63], "600 K": [661, 463, 271, 114], "900 K": [682, 524, 329, 152]}, "seebeck_coefficient_with_scattering_by_density_of_states_microvolt_per_K": {"300 K": [483, 287, 110, 33], "600 K": [580, 384, 196, 64], "900 K": [-159, 428, 253, 93]}, "seebeck_coefficient_by_axis_microvolt_per_K": {"best conducting": {"300 K": [548, 351, 169, 60], "600 K": [654, 457, 265, 110], "900 K": [679, 518, 324, 154]}, "second": {"300 K": [559, 362, 178, 62], "600 K": [662, 464, 272, 113], "900 K": [680, 523, 328, 153]}, "third": {"300 K": [552, 356, 178, 66], "600 K": [666, 469, 277, 119], "900 K": [687, 530, 336, 150]}}, "conductivity_over_relaxation_time_1e18_per_ohm_m_s": {"300 K": [0.037, 0.37, 3.8, 33], "600 K": [0.036, 0.36, 3.5, 32], "900 K": [0.034, 0.33, 3.3, 30]}, "conductivity_over_relaxation_time_by_axis_1e18_per_ohm_m_s": {"best conducting": {"300 K": [0.041, 0.42, 4.2, 34], "600 K": [0.038, 0.38, 3.8, 33], "900 K": [0.036, 0.35, 3.4, 31]}, "second": {"300 K": [0.035, 0.36, 3.7, 33], "600 K": [0.035, 0.35, 3.5, 32], "900 K": [0.034, 0.33, 3.3, 30]}, "third": {"300 K": [0.034, 0.34, 3.4, 33], "600 K": [0.033, 0.33, 3.3, 32], "900 K": [0.033, 0.32, 3.2, 30]}}, "undoped_seebeck_coefficient_microvolt_per_K": {"600 K": -560, "900 K": -354}, "undoped_seebeck_coefficient_with_scattering_by_density_of_states_microvolt_per_K": {"600 K": -815, "900 K": -531}, "undoped_seebeck_coefficient_by_axis_microvolt_per_K": {"best conducting": {"600 K": -572, "900 K": -365}, "second": {"600 K": -568, "900 K": -362}, "third": {"600 K": -537, "900 K": -335}}, "undoped_conductivity_over_relaxation_time_1e18_per_ohm_m_s": {"600 K": 0.00031, "900 K": 0.015}, "undoped_conductivity_over_relaxation_time_by_axis_1e18_per_ohm_m_s": {"best conducting": {"600 K": 0.00033, "900 K": 0.015}, "second": {"600 K": 0.00032, "900 K": 0.015}, "third": {"600 K": 0.00029, "900 K": 0.014}}, "undoped_carriers_of_each_sign_per_cm3": {"600 K": 1400000000000000.0, "900 K": 7.1e+16}, "fermi_level_below_the_valence_band_top_eV": {"300 K": [-0.09, -0.03, 0.04, 0.2], "600 K": [-0.25, -0.13, 0.0, 0.18], "900 K": [-0.44, -0.26, -0.08, 0.16]}, "conductivity_mass_in_electron_masses": {"300 K": [0.77, 0.76, 0.75, 0.84], "600 K": [0.79, 0.79, 0.8, 0.87], "900 K": [0.85, 0.85, 0.86, 0.92]}, "seebeck_mass_in_electron_masses": {"300 K": [1.6, 1.6, 1.7, 2.1], "600 K": [1.8, 1.8, 1.9, 2.1], "900 K": [2.0, 2.0, 2.0, 2.1]}, "highest_power_factor_over_relaxation_time_1e10_W_per_m_K2_s": {"300 K": 14, "600 K": 42, "900 K": 71}, "doping_at_that_power_factor_per_cm3": {"300 K": 6e+20, "600 K": 9e+20, "900 K": 1e+21}, "seebeck_coefficient_at_that_power_factor_microvolt_per_K": {"300 K": 84, "600 K": 122, "900 K": 152}, "with_a_coefficient_of_at_least_100_microvolt_per_K": {"highest_power_factor_over_relaxation_time_1e10_W_per_m_K2_s": {"300 K": 14}, "doping_at_that_power_factor_per_cm3": {"300 K": 4e+20}, "seebeck_coefficient_at_that_power_factor_microvolt_per_K": {"300 K": 101}}, "gap_of_these_bands_eV": 1.0}, "structure": {"cell": {"a": 8.006, "b": 8.007, "c": 6.958, "beta": 125.06}, "sites": [["Cu", "4a", 0, 0.1088, 0], ["In", "4a", 0.0193, 0.3709, 0.4992], ["Se", "4a", 0.3713, 0.1419, 0.2489], ["S", "4a", 0.401, 0.3873, 0.7497]], "relaxed_in": "r²SCAN", "starting_structure": "a calculated one from the Open Quantum Materials Database"}, "ground_state": {"method": "r²SCAN", "program": "dft", "energy_above_hull_meV_per_atom": 2, "magnetic_order": "none"}, "notes_on_the_results": {"notes": ["The bands are r²SCAN's, corrected by a fit to HSE06's own levels at 70 k-points. Near the edges the fit misses a point that is left out of it by about 9 meV, on average.", "The bands have a gap of 1.00 eV, against a gap of 0.24 eV in r²SCAN with spin–orbit coupling. HSE06 was made self-consistent on a thin k-mesh, which can widen a narrow gap by about 0.05 eV.", "Within 0.3 eV of their top, the valence bands have maxima at Γ (one valley, shared by 2 bands) and at Γ (one valley, 0.09 eV lower). Near the valence band's top the fit misses one of HSE06's own levels by 29 meV, so a valley there may be only the fit's, and the holes' masses and coefficients may be well off.", "The undoped crystal's own electrons and holes change the coefficient by 10 μV/K or more up to 10¹⁸ per cm³ at 900 K, and the second set's often at heavier doping and lower temperature too. Those values hang on the gap, and on giving electrons and holes the same relaxation time.", "The undoped values hang on the gap, and the coefficient above all on the assumption that electrons and holes have the same relaxation time. At 600 and 900 K they hold only for a perfect crystal, since a real one's defects can outnumber so few carriers. At 600 K the coefficient can be tens of μV/K off, since the sums count no state over 18 kT from the Fermi level. At 300 K the gap is too wide for the sums to give them.", "The highest power factor is sought among the dopings of 10¹⁷ to 10²¹ per cm³ that give the coefficient the carriers' own sign, and leave the Fermi level within 0.5 eV of the gap. At 900 K it is still rising at one of those limits. At 300 K its coefficient is under 100 μV/K in size, so the carriers' own conduction of heat would leave a poor thermoelectric."]}, "run_times": {"this_property": ["r²SCAN+SOC single point with band energies, 8 runs (8 atoms, 5×5×5 k-mesh): from 27 s (bands at 8 k-points) to 67 s (bands at 102 k-points) on 16 vCPUs (Intel Xeon), summing to 6.4 min.", "Gaussian-process model of a hybrid's correction to the bands, 4 runs: 2 to 4 s each on 4 vCPUs (AMD EPYC), summing to 12 s.", "HSE06+SOC single point with band energies, 3 runs (8 atoms, 16 k-points, light settings): from 2.1 min (bands at 19 k-points) to 4.5 min (bands at 24 k-points) on 16 vCPUs (Intel Xeon), summing to 9.4 min.", "BoltzTraP2, band interpolation and Boltzmann transport (8 atoms, 10 bands, 508 irreducible k-points): 24 s on 4 vCPUs (AMD EPYC).", "BoltzTraP2, band interpolation and search for valleys (8 atoms, 10 bands, 508 irreducible k-points): 21 s on 4 vCPUs (AMD EPYC).", "Together these used 4.3 vCPU-hours."]}}